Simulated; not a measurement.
{"material": "amorphous Ba₀.₇Sc₀.₃O₁.₁₅ on GaN", "family": "amorphous insulators on GaN and silicon carbide", "design": {"channel": "GaN", "host": "Ba", "guest": "Sc", "share": 0.3, "nitrogen": 0}, "what": "one cell of amorphous Ba₀.₇Sc₀.₃O₁.₁₅", "formula": "Ba32Sc14O53", "method": "Quenched from the melt with the learned potential PET-MAD, which also gave the vibrations, and relaxed with its cell in r²SCAN (our DFT code). The gap with vibrations is from one snapshot, so its difference from the gap at rest is noisy. A gap is at Γ. It passes over one filled level for every 20 anions, and up to as many empty ones that are spread over fewer than ten atoms. Our DFT code is version 0.2.0, and VASP is version 6.6.1, in our patched build r10. PET-MAD gives forces in two ways, as the gradient of its energy and by a quicker direct prediction, which needn't agree with it. This cell was quenched with the gradient, and the glasses in the method's own check against measurements with the direct forces. The optical permittivity is from r²SCAN in VASP.", "check_against_measurements": {"summary": "Barriers for holes were compared with 18 photoemission values from three groups, mostly of simple oxides on GaN. A change of insulator within one group's values was 0.63 eV off, against 1.03 eV for predicting no change, but among the metal oxides alone it was hardly better than predicting no change. Barriers for electrons failed the same check (1.6 eV off, no better than no change), and oxynitrides, the interface's own dipole and the other properties are unchecked.", "properties": {"barrier for holes": {"bar": "missed, with an error in a change of 0.63 eV, where 0.5 was allowed and predicting no change gives 1.03", "least_change_taken_as_resolved": "0.65 eV"}}, "failed": {"barrier for electrons": "an error in a change of 1.63 eV, against a bar of 0.50 and 1.60 for predicting no change"}}, "known_limit": "Against 12 measured cases on GaN and SiC, ten of this method's conduction edges were within about 0.8 eV, as often high as low. MgO's was about 3 eV too low, and that of an oxide of Al and Ti 1.5 eV too high. So a change in the barrier for electrons between insulators was no better than predicting none.", "caveats": ["By our own rule, a cell is partly crystallised if its cations' strongest Bragg peak is over half a perfect crystal's. Glassy ones have 0.15 to 0.4 of it, and some lie between.", "The hybrid's gaps of these glasses can miss those of real films by about 2 eV either way. Silica's is 9.9 eV against a measured 8.9 (Afanas'ev and Stesmans, 2000), and MgO's barriers on GaN are 2.3 eV for holes and 0.1 for electrons, against a measured 1.2 and 2.8 (Supardan and colleagues, 2019)."], "quench_ps": 13.8, "partly_crystallised": false, "density_g_cm3": 4.724, "optical_permittivity_zz": 3.543, "gap_ev": {"r2scan": 2.445, "hse06": 3.282, "dielectric_dependent_pbe0": 4.256, "dielectric_dependent_pbe0_with_vibrations": 4.01}, "cations": {"Ba": {"anions_around": 5.344, "median_bond_angstrom": 2.703}, "Sc": {"anions_around": 4.714, "median_bond_angstrom": 2.03}}, "largest_force_left_ev_angstrom": 0.019, "structure_from_learned_potential": {"lattice_angstrom": [[12.729, 0.0, 0.0], [0.0, 12.729, 0.0], [0.0, 0.0, 12.729]], "sites_fractional": [["Sc", 0.1442, 0.8288, 0.3757], ["Sc", 0.1332, 0.9742, 0.5767], ["O", 0.678, 0.7969, 0.3411], ["Ba", 0.4038, 0.8373, 0.4942], ["Ba", 0.3951, 0.8701, 0.1966], ["O", 0.242, 0.076, 0.54], ["Ba", 0.5015, 0.1593, 0.2216], ["Ba", 0.6645, 0.3591, 0.0926], ["O", 0.5078, 0.2677, 0.0243], ["O", 0.8012, 0.8866, 0.5193], ["Ba", 0.3184, 0.2264, 0.0314], ["O", 0.307, 0.2458, 0.2383], ["Sc", 0.4634, 0.5682, 0.5535], ["Ba", 0.3633, 0.4211, 0.2784], ["O", 0.5177, 0.4699, 0.6648], ["O", 0.2791, 0.5005, 0.0789], ["O", 0.17, 0.8219, 0.5367], ["Sc", 0.6467, 0.3361, 0.3723], ["O", 0.8018, 0.3539, 0.4365], ["O", 0.9802, 0.9503, 0.1075], ["Ba", 0.0206, 0.9862, 0.8256], ["Ba", 0.9893, 0.467, 0.7477], ["Sc", 0.0796, 0.2456, 0.8754], ["O", 0.5883, 0.8682, 0.6204], ["O", 0.2611, 0.7871, 0.0696], ["O", 0.745, 0.1308, 0.7197], ["O", 0.8495, 0.1334, 0.445], ["O", 0.0406, 0.7138, 0.3668], ["Ba", 0.3917, 0.6623, 0.9834], ["O", 0.6334, 0.8767, 0.8701], ["Ba", 0.2942, 0.9463, 0.9252], ["O", 0.0636, 0.9717, 0.4156], ["Ba", 0.9551, 0.7418, 0.5727], ["O", 0.1316, 0.4739, 0.308], ["Ba", 0.5718, 0.0712, 0.956], ["Ba", 0.5164, 0.346, 0.8258], ["Ba", 0.6741, 0.8036, 0.0528], ["Sc", 0.8587, 0.2449, 0.3222], ["Sc", 0.682, 0.7708, 0.4943], ["Ba", 0.1882, 0.6361, 0.1988], ["O", 0.4571, 0.2516, 0.6635], ["O", 0.9276, 0.7962, 0.7638], ["Ba", 0.1027, 0.3163, 0.1946], ["Ba", 0.9369, 0.5077, 0.3938], ["Ba", 0.0079, 0.6953, 0.9022], ["Ba", 0.9125, 0.2157, 0.6087], ["O", 0.9824, 0.1597, 0.2442], ["O", 0.54, 0.6833, 0.4832], ["O", 0.1639, 0.5643, 0.8411], ["O", 0.3971, 0.7912, 0.8255], ["O", 0.4013, 0.0448, 0.0717], ["O", 0.4651, 0.0188, 0.7749], ["O", 0.1824, 0.1353, 0.8983], ["O", 0.8149, 0.3647, 0.7508], ["O", 0.5866, 0.4495, 0.467], ["O", 0.3651, 0.4411, 0.494], ["Ba", 0.6018, 0.6174, 0.2816], ["Ba", 0.2281, 0.7518, 0.7299], ["O", 0.9798, 0.02, 0.6132], ["O", 0.3356, 0.635, 0.6076], ["Ba", 0.5775, 0.0965, 0.6047], ["O", 0.6701, 0.99, 0.1244], ["O", 0.1865, 0.9546, 0.7244], ["O", 0.1076, 0.8504, 0.9322], ["Sc", 0.2138, 0.458, 0.9463], ["Sc", 0.0142, 0.0058, 0.2532], ["Sc", 0.9075, 0.9921, 0.4666], ["O", 0.9397, 0.1756, 0.8738], ["Sc", 0.1028, 0.8463, 0.0888], ["Sc", 0.7985, 0.2288, 0.8289], ["O", 0.0907, 0.3645, 0.9829], ["O", 0.7229, 0.2186, 0.9602], ["O", 0.9116, 0.3754, 0.2362], ["O", 0.7732, 0.609, 0.167], ["O", 0.0226, 0.7074, 0.1059], ["O", 0.7207, 0.2246, 0.2548], ["O", 0.5153, 0.718, 0.1199], ["Ba", 0.2951, 0.1342, 0.7169], ["Ba", 0.876, 0.767, 0.2592], ["O", 0.8771, 0.9577, 0.3084], ["O", 0.5507, 0.2366, 0.4457], ["Sc", 0.4832, 0.3467, 0.5417], ["O", 0.4477, 0.9955, 0.3528], ["Ba", 0.6789, 0.9947, 0.3275], ["O", 0.1525, 0.9154, 0.2337], ["Ba", 0.1934, 0.59, 0.4683], ["Ba", 0.775, 0.92, 0.7214], ["Ba", 0.7232, 0.4844, 0.5999], ["Ba", 0.2651, 0.0841, 0.3521], ["O", 0.0294, 0.5412, 0.5784], ["O", 0.282, 0.7535, 0.3477], ["O", 0.0996, 0.3072, 0.7328], ["O", 0.5625, 0.3942, 0.2522], ["Ba", 0.2644, 0.4369, 0.6862], ["Sc", 0.5174, 0.8723, 0.7674], ["O", 0.7848, 0.6525, 0.5083], ["Ba", 0.9173, 0.5127, 0.1037], ["Ba", 0.8379, 0.0984, 0.0865], ["O", 0.3217, 0.3785, 0.8651]]}, "structure_after_r2scan": {"lattice_angstrom": [[12.623, 0.033, 0.116], [0.033, 12.767, 0.156], [0.116, 0.156, 12.809]], "sites_fractional": [["Sc", 0.1425, 0.8278, 0.3784], ["Sc", 0.1309, 0.9717, 0.5761], ["O", 0.6769, 0.7999, 0.3386], ["Ba", 0.4032, 0.8424, 0.4979], ["Ba", 0.3928, 0.8691, 0.1981], ["O", 0.2486, 0.0659, 0.5367], ["Ba", 0.502, 0.1597, 0.2221], ["Ba", 0.6617, 0.3598, 0.0913], ["O", 0.5066, 0.2663, 0.0315], ["O", 0.8047, 0.8822, 0.5131], ["Ba", 0.3166, 0.2224, 0.0325], ["O", 0.3059, 0.2444, 0.2377], ["Sc", 0.4647, 0.5709, 0.5566], ["Ba", 0.3598, 0.4196, 0.2821], ["O", 0.5209, 0.4691, 0.6652], ["O", 0.266, 0.5012, 0.087], ["O", 0.162, 0.8195, 0.5403], ["Sc", 0.6465, 0.3389, 0.3713], ["O", 0.8035, 0.3467, 0.4364], ["O", 0.9953, 0.9661, 0.0921], ["Ba", 0.0178, 0.9825, 0.8279], ["Ba", 0.9937, 0.4591, 0.752], ["Sc", 0.081, 0.2399, 0.8779], ["O", 0.589, 0.8702, 0.6211], ["O", 0.2613, 0.7874, 0.0701], ["O", 0.7417, 0.1347, 0.7144], ["O", 0.8436, 0.1264, 0.4354], ["O", 0.0422, 0.7096, 0.3733], ["Ba", 0.3897, 0.6602, 0.9879], ["O", 0.636, 0.8783, 0.8694], ["Ba", 0.2956, 0.9459, 0.924], ["O", 0.0703, 0.9762, 0.4114], ["Ba", 0.9549, 0.7358, 0.5753], ["O", 0.1387, 0.472, 0.3197], ["Ba", 0.5739, 0.0698, 0.957], ["Ba", 0.5212, 0.3421, 0.8286], ["Ba", 0.6753, 0.8031, 0.0563], ["Sc", 0.8587, 0.2449, 0.3172], ["Sc", 0.682, 0.7726, 0.4911], ["Ba", 0.1842, 0.64, 0.2067], ["O", 0.4511, 0.2567, 0.6669], ["O", 0.9249, 0.7967, 0.764], ["Ba", 0.1055, 0.3215, 0.1964], ["Ba", 0.9471, 0.5017, 0.4001], ["Ba", 0.9957, 0.693, 0.9053], ["Ba", 0.8999, 0.2148, 0.5953], ["O", 0.9828, 0.1607, 0.2399], ["O", 0.5412, 0.6869, 0.4852], ["O", 0.1546, 0.5637, 0.847], ["O", 0.3983, 0.7905, 0.8283], ["O", 0.4014, 0.0417, 0.0712], ["O", 0.4625, 0.0185, 0.7756], ["O", 0.184, 0.1292, 0.8985], ["O", 0.8148, 0.3659, 0.7449], ["O", 0.5904, 0.4525, 0.4654], ["O", 0.3679, 0.4482, 0.4975], ["Ba", 0.5994, 0.6181, 0.2851], ["Ba", 0.2249, 0.7526, 0.7374], ["O", 0.9749, 0.0186, 0.6069], ["O", 0.3371, 0.6358, 0.6158], ["Ba", 0.569, 0.0977, 0.604], ["O", 0.6773, 0.9949, 0.1194], ["O", 0.1825, 0.9547, 0.7233], ["O", 0.1075, 0.8385, 0.9258], ["Sc", 0.2108, 0.4592, 0.9524], ["Sc", 0.0187, 0.0051, 0.2431], ["Sc", 0.9112, 0.9895, 0.4598], ["O", 0.9371, 0.1743, 0.874], ["Sc", 0.1027, 0.8439, 0.0833], ["Sc", 0.798, 0.2294, 0.8226], ["O", 0.0945, 0.3551, 0.9842], ["O", 0.7177, 0.2256, 0.9512], ["O", 0.9129, 0.3804, 0.2373], ["O", 0.7662, 0.6198, 0.1525], ["O", 0.0178, 0.7094, 0.1096], ["O", 0.7197, 0.2299, 0.2516], ["O", 0.511, 0.7171, 0.1237], ["Ba", 0.2878, 0.1346, 0.7123], ["Ba", 0.8718, 0.7587, 0.2726], ["O", 0.8853, 0.9501, 0.3013], ["O", 0.5473, 0.242, 0.447], ["Sc", 0.4853, 0.3518, 0.5444], ["O", 0.4496, 0.9933, 0.352], ["Ba", 0.6844, 0.9962, 0.3209], ["O", 0.148, 0.9028, 0.2311], ["Ba", 0.199, 0.5919, 0.4771], ["Ba", 0.7761, 0.9244, 0.7121], ["Ba", 0.7267, 0.4874, 0.5955], ["Ba", 0.2643, 0.0802, 0.3504], ["O", 0.0266, 0.5376, 0.5827], ["O", 0.2829, 0.7547, 0.3543], ["O", 0.1129, 0.3031, 0.7381], ["O", 0.563, 0.4014, 0.2526], ["Ba", 0.2738, 0.4377, 0.696], ["Sc", 0.5192, 0.8732, 0.7696], ["O", 0.7865, 0.6532, 0.4953], ["Ba", 0.9137, 0.5198, 0.1057], ["Ba", 0.8449, 0.1068, 0.078], ["O", 0.3292, 0.3895, 0.8767]]}, "run_times": ["r²SCAN and HSE06 on the channel's crystal in our DFT code (4 atoms): 11 s on 16 vCPUs (Intel Xeon).", "melt and quench of the insulator on the channel with PET-MAD, 10 runs (276 atoms): 623 to 1,453 s each on 16 vCPUs (AMD EPYC, Intel Xeon).", "r²SCAN relaxation of the stack in our DFT code, 10 runs (366 atoms): 510 to 2,183 s each on 16 vCPUs (AMD EPYC, Intel Xeon).", "melt, quench and vibrations of the glass with PET-MAD, on its energy's gradient, 6 runs (99 atoms): 2,671 to 3,011 s each on 4 vCPUs (AMD EPYC).", "r²SCAN relaxation of the glass in our DFT code, 6 runs (99 atoms): 139 to 672 s each on 16 vCPUs (AMD EPYC, Intel Xeon).", "levels of the glass in our DFT code, once with HSE06 and twice with dielectric-dependent PBE0, 6 runs (99 atoms): 360 to 432 s each on 16 vCPUs (AMD EPYC)."]}